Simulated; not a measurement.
{"formula": "Mg2SnI6", "space_group": "C2/m", "property": "effective masses", "method": {"name": "r²SCAN+rVV10 without spin–orbit coupling or phonons, as the bare bands' conductivity masses, averaged over each edge's carriers at 300 K", "program": "The DFT code and BoltzTraP2 26.3.1", "known_error": "In our tests against HSE06 with spin–orbit coupling, r²SCAN's mean masses were 8% off for the electrons of 12 semiconductors and 13% off for the holes of nine, which were mostly too light."}, "notes": ["A carrier's mass is the harmonic mean over directions.", "The distance to the next band is the least at one k-point, among the states within 0.1 eV of the edge.", "Spin–orbit coupling on its heavy atoms can change the masses markedly.", "Coordinates of k are in the reciprocal axes of the conventional cell.", "The remaining notes are on the crystal's structure and ground state.", "The gap of a halide in r²SCAN+rVV10 is typically 25 to 35% too narrow, by our tests.", "With spin–orbit coupling a gap in r²SCAN+rVV10 is usually too narrow, so it needn't be nearer the real one than the gap without."], "values": {"electron_mass_mₑ": 0.79, "electron_masses_by_direction_mₑ": {"normal to the bc plane": 0.52, "along b": 0.73, "along c": 2.0}, "electron_mass_within_layers_mₑ": 0.8, "electron_density_of_states_mass_mₑ": 1.5, "effective_density_of_conduction_states_at_300_K_per_cm3": 4.5e+19, "conduction_bottom_at": "near k = (0, 0.3, 0.5)", "distance_to_the_next_conduction_band_eV": 0.03, "hole_mass_mₑ": 1.1, "hole_masses_by_direction_mₑ": {"at 6° from the normal to the bc plane": 0.65, "along b": 1.1, "at 6° from c": 4.7}, "hole_mass_within_layers_mₑ": 1.2, "hole_density_of_states_mass_mₑ": 1.3, "effective_density_of_valence_states_at_300_K_per_cm3": 3.8e+19, "valence_top_at": "zone-boundary point k = (1, 0, 0)", "distance_to_the_next_valence_band_eV": 0.98}, "structure": {"cell": {"a": 15.878, "b": 4.24, "c": 10.16, "beta": 104.43}, "sites": [["Mg", "4i", 0.3304, 0, 0.6613], ["Sn", "2a", 0, 0, 0], ["I", "4i", 0.0379, 0, 0.3202], ["I", "4i", 0.3018, 0, 0.3657], ["I", "4i", 0.3489, 0, 0.9558]], "relaxed_in": "r²SCAN+rVV10", "starting_structure": "a calculated one from the Alexandria database"}, "ground_state": {"method": "r²SCAN+rVV10", "program": "dft", "energy_above_hull_meV_per_atom": 12, "magnetic_order": "none"}, "run_times": {"this_property": ["r²SCAN+rVV10 single point with band energies, 6 runs (9 atoms, 36 k-points): from 10 s (bands at 56 k-points) to 22 s (bands at 320 k-points) on 16 vCPUs (Intel Xeon), summing to 1.9 min.", "r²SCAN+rVV10 single point with band energies (9 atoms, 36 k-points, bands at 1 k-point): 9 s on 4 vCPUs (Intel Xeon).", "BoltzTraP2, band interpolation and Boltzmann transport (9 atoms, 3 bands, 625 irreducible k-points): 21 s on 4 vCPUs (Intel Xeon).", "Together these used 32 vCPU-minutes."]}}